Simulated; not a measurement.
{"formula": "Ca5P8", "space_group": "C2/m", "property": "point defect", "of": {"defect": "interstitial H"}, "method": {"name": "r²SCAN supercell at one k-point, searched from several starting structures in PBEsol, corrected for its size, and set against HSE06's band edges", "program": "VASP 6.6.1, with our DFT code for the band edges and the permittivity, and pydefect 0.10.1 for the correction", "known_error": "Hydrogen's levels were 0.07 eV from measured ones on average in eight semiconductors; formation energies were 0.5 eV off for Schottky and Frenkel pairs, nearly all in halides, and a like calculation of neutral oxygen vacancies was 0.8 eV off."}, "notes": ["Charges from +1 to −1 were calculated, in a supercell of 52 atoms whose images lie 10.9 Å apart. There, at one mean-value k-point, away from Γ, VASP relaxed 13 defect structures with PBEsol, and then, with r²SCAN, the best at each charge that the defect held. A relaxation stops, often at its first step in the second functional, once it is predicted to gain under 4 meV more in the first or 8 meV in the second, and that gain is counted. One that runs out of steps may have up to 50 meV left. The size correction (after Kumagai and Oba) uses a static permittivity of 13.9 to 18.7 by axis.", "H₂ is taken as no richer than at 1000 K and 1 bar, and all else is at 0 K.", "Only its likeliest places were calculated, so a lower one may have been missed. Only the nearest neighbours are listed, so longer bonds may be left out.", "The remaining notes are on the crystal's structure and ground state.", "The gap in r²SCAN is typically 20 to 30% too narrow, by our tests."], "values": {"host_band_gap_eV": 1.88, "stable_charges": [1, -1], "transition_levels": [{"charges": "+1/-1", "above_valence_band_eV": 1.43, "below_conduction_band_eV": 0.45}], "formation_energy_with_fermi_level_at_valence_band_top_eV": {"+1": 0.19, "-1": 3.06}, "formation_energy_with_fermi_level_in_mid_gap_eV": 1.13, "growth_for_these_energies": {"favours_the_defect": "most", "chemical_potentials_from_elements_at_0_K_eV": {"H": -0.71}, "in_equilibrium_with": ["H₂ gas at 1000 K and 1 bar"]}}, "structure": {"cell": {"a": 6.911, "b": 11.901, "c": 7.487, "beta": 108.2}, "sites": [["Ca", "2a", 0, 0, 0], ["Ca", "4g", 0, 0.325, 0], ["Ca", "4h", 0, 0.1654, 0.5], ["P", "4i", 0.2784, 0, 0.7422], ["P", "4i", 0.4475, 0, 0.3366], ["P", "8j", 0.2315, 0.3476, 0.7401]], "relaxed_in": "r²SCAN", "starting_structure": "a calculated one from the Materials Project"}, "ground_state": {"method": "r²SCAN", "program": "our DFT code", "energy_above_hull_meV_per_atom": 0, "magnetic_order": "none"}, "notes_on_the_results": {"notes": ["Aligned by the mean electrostatic potential, HSE06's valence-band top lies 0.32 eV below r²SCAN's, and its conduction-band bottom 0.15 eV above r²SCAN's, whose gap is 1.41 eV with the supercell's settings. Unless it is said below, a deep level stays put while those edges move, so its depth changes by that edge's shift.", "The level (+1/−1) takes more than one electron at once (negative U), and there the charge 0 lies 0.42 eV higher by a hydrogen-like estimate.", "At a charge of +1, it has 1 P at 1.42 Å. At a charge of −1, it has 4 Ca at 2.22 to 2.47 Å."]}, "run_times": {"this_property": ["Our DFT code, r²SCAN single point (13 atoms, 32 k-points): 10 s on 4 vCPUs (AMD EPYC).", "Our DFT code, HSE06 single point with band energies (13 atoms, 63 k-points, bands at 5 k-points): 3.4 min on 16 vCPUs (AMD EPYC).", "Our DFT code, r²SCAN single point with band energies (13 atoms, 63 k-points, bands at 4 k-points): 10 s on 4 vCPUs (AMD EPYC).", "Our DFT code, r²SCAN DFPT Γ-point phonons, permittivity and Born charges with their ground state (13 atoms, 84 k-points, further k-points of its own for the field's response): 61 s on 16 vCPUs (AMD EPYC).", "pydefect, finite-size charge corrections, 14 runs: 2 to 3 s each on 4 vCPUs (AMD EPYC), summing to 30 s.", "Its runs, timed or not, include those on the perfect crystal, and any on an element, but not those behind its hull of competing phases."]}}